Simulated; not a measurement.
{"formula": "Mn2RhS6", "space_group": "C2/m", "property": "plasma frequency and Fermi velocity", "method": {"name": "r²SCAN+rVV10", "program": "The DFT code and BoltzTraP2 26.3.1", "known_error": "In our tests on 28 metals, its plasma frequencies missed the measured ones by 13% in the median and were mostly too high, most of all in the magnets Fe and FeSn, at 1.7 and 2.6 times the measured."}, "notes": ["BoltzTraP2 interpolated the bands from 896 irreducible k-points. The sums over the Fermi surface are at 300 K, without spin–orbit coupling. The plasma frequency is Drude's, unscreened. All electrons are taken to have one mean free path λ, which isn't calculated. Correlations that make electrons heavier are left out.", "These are the figures of the magnetic order that is given, and can change much with that order.", "The remaining notes are on the crystal's structure and ground state.", "Without a U, r²SCAN+rVV10 can turn an insulating sulfide or selenide with moments into a metal, as r²SCAN did GaV₄S₈ in our tests, though most such metals had no gap in HSE06 either.", "r²SCAN+rVV10 can give a metal moments that are too large, or that the real one lacks, and can choose the wrong order."], "structure": {"cell": {"a": 14.795, "b": 3.394, "c": 6.707, "beta": 104.22}, "sites": [["Mn", "4i", 0.3335, 0, 0.6681], ["Rh", "2a", 0, 0, 0], ["S", "4i", 0.1652, 0, 0.0924], ["S", "4i", 0.1692, 0, 0.5733], ["S", "4i", 0.4947, 0, 0.7529]], "relaxed_in": "r²SCAN+rVV10", "starting_structure": "a calculated one from the Alexandria database"}, "values": {"plasma_frequency_eV": 1.72, "rms_fermi_velocity_1e5_m_per_s": 2.29, "resistivity_times_mean_free_path_1e-16_ohm_m2": 41.7, "lowest_plasma_frequency_eV": 1.0, "highest_plasma_frequency_eV": 2.41, "resistivity_times_mean_free_path_along_best_axis_1e-16_ohm_m2": 22.8, "resistivity_times_mean_free_path_along_worst_axis_1e-16_ohm_m2": 104, "spin_polarisation_of_current_percent": 63}, "ground_state": {"method": "r²SCAN+rVV10", "program": "dft", "energy_above_hull_meV_per_atom": 78, "magnetic_order": "ferromagnetic"}, "notes_on_the_results": {"notes": ["The plasma frequency is 2.41 eV along b, 1.44 at 9° from the normal to the ab plane and 1.00 at 9° from a, with a root mean square of 1.72.", "The resistivity times λ is 22.8 × 10⁻¹⁶ Ω m² along b, 53.5 at 4° from the normal to the ab plane and 104 at 4° from a, with a harmonic mean of 41.7.", "The mean plasma frequency is 1.55 eV for the majority spin and 0.74 eV for the minority spin, which add in squares. In these sums the two spins have 0.28 and 0.12 states per eV and atom, with root-mean-square velocities of 2.46 and 1.82 × 10⁵ m/s. With one relaxation time, the current's spin polarisation is 63%, in favour of the majority spin."]}, "run_times": {"this_property": ["r²SCAN+rVV10 single point with band energies, 6 runs (9 atoms, 640 k-points, spin-polarised): from 22 s (bands at 144 k-points) to 26 s (bands at 448 k-points) on 16 vCPUs (AMD EPYC), summing to 2.4 min.", "BoltzTraP2, band interpolation and Boltzmann transport, 3 runs (9 atoms, 8 bands): from 4 s (144 irreducible k-points) to 9 s (896 irreducible k-points) on 4 vCPUs (AMD EPYC), summing to 18 s.", "Together these used 39 vCPU-minutes."]}}